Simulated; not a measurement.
{"what": "The passage of one Cd atom through graphene with a Stone–Wales defect.", "series": ["Metals through graphene with a Stone–Wales defect (the metal changes)", "Cd through openings in graphene (the opening changes)", "Cd through sheets with a Stone–Wales defect (the sheet changes)"], "method": "Plane-wave PAW DFT in our DFT code, with a smooth cutoff about 390 eV, Gaussian smearing of 0.05 eV, a dipole correction and a search for lower electronic states at each minimum and top. Structures, and every value that names no other method, are from r²SCAN+rVV10 on a shifted 2×2 k-mesh, at its own lattice constant. The values of HSE06+rVV10, rev-vdW-DF2, RPBE are single points at those structures, and not their own minima or saddles. HSE06's rVV10 has our DFT code's own fitted damping. RPBE has no dispersion. Each value under energies includes the change that r²SCAN+rVV10 gave on a shifted 4×4 k-mesh. The periodic cell is neutral, with one guest, and the sheet free-standing, with no substrate, metal film or field. Energies are static, with no zero-point or thermal terms, and with collinear spin and no spin–orbit coupling.", "search": "The learned potential PET-MAD-S 1.6 proposed the structures: it dropped the atom on up to ten spots of each face (or of one, where they're alike) and put it at 16 random places in the sheet, all within 2.5 Å of the defect's middle, and relaxed 11 ways through, of which 1 had its minima relaxed in DFT. The minima and tops given here were then relaxed in r²SCAN+rVV10, with every atom free and the cell fixed, the tops by a climbing elastic band. The atom was also dropped into the widest channel in r²SCAN+rVV10 itself. The path is the lowest over all those hops, which may be joined through copies by symmetry. Hops that looked far lower than the highest weren't climbed. No path was tried on which the atom stays behind in place of one of the sheet's, so a lower route may exist.", "lab_check": "The barriers are unchecked, as we found no measured one for a metal's passage through a known opening. Against related measurements, mostly on supported sheets or bulk crystals, r²SCAN+rVV10 missed two of our marks. Taking a top under the free atom's energy plus 0.3 eV as passable, it gave 4 of 5 reported outcomes (3 of them inferred with DFT's help), but not the only one that was blocked, Au at bilayer silica. For K on graphene it gave a binding 46% (0.46 eV) stronger, and a height just over 7% lower, than those on graphite, against marks of 25% and 7%. It met our marks on 6 bond lengths in graphene's holes (1.2% off on average; 4 are EXAFS fits of N-doped carbon powders) and on adatoms' sites and magnetism (5 of 6 right, but not Co's site).", "known_errors": "The search can miss a lower path or minimum. A second one, with other random starts and twice the effort, moved 5 of 58 random cases' barriers by over 0.1 eV: one down by 0.4 eV (53%), and four up by 8 to 14%. Another learned potential led DFT to a barrier over 0.1 eV lower in 2 of 27 (by 4 to 5%), and to such a deeper minimum in 1 of 28 (by 7% of its binding). Cells about twice as large moved 10 barriers by 0.05 eV on average (1.5% of their mean, but 45% of the smallest), and their binding energies by up to 7%, though the cases that depend most on the k-mesh weren't among them. In 4 cases VASP, on the same structures, differed by up to 0.02 eV in the barrier (at most 8%) and up to 0.13 eV in the binding energy (29% of that one).", "definitions": "A minimum counts if the guest has pulled none of the sheet's atoms from its place and lies within 3.3 Å of the defect's axis, or else only where no other was found. A landing is the lowest such one that an atom dropped from that side relaxed into, which can lie within the sheet, or at which the proposed paths stopped at over 0.5 Å from the middle on that side, if the way from there has the same top. A barrier is the path's top over that landing, so it leaves out the energy to get away again afterwards. The binding energy is the free atom's and the empty sheet's, less that of the deepest minimum that counts, which needn't lie on the path. A height is over the sheet's middle plane, as that lies about the atom. The solid metal is hcp Cd.", "empty_sheet": {"cell": "C72", "unstrained_lattice_constant_A": 2.455, "faces_are_alike": true, "widest_straight_channel_radius_to_the_nuclei_A": 1.5, "buckling_A": 1.22, "cell_moment_muB": {"r²SCAN+rVV10": 0.0, "HSE06+rVV10": 0.0, "rev-vdW-DF2": 0.0, "RPBE": 0.0}, "work_function_of_the_upper_face_eV": 4.31, "about": "This is the lowest form that was found from starts near the plain cut. One whose atoms have hopped to other sites could be lower.", "largest_move_as_the_opening_relaxed_A": 0.65}, "free_atom_moment_muB": {"r²SCAN+rVV10": 0.0, "HSE06+rVV10": 0.0, "rev-vdW-DF2": 0.0, "RPBE": 0.0}, "outcome": "In the atom's deepest minimum the rotated bond has turned back, so the defect is gone, which gains the sheet alone 5.3 eV in r²SCAN+rVV10. The lowest path that was found goes by way of that healed sheet, so its top is no barrier for passing through the defect, and neither that nor a binding energy is given.", "landing_from_above": {"height_A": 3.25, "nearest_neighbours_A": {"C": [3.47, 3.52, 3.65]}, "guest_hirshfeld_moment_muB": 0.0, "guest_bader_charge_e": 0.04, "largest_move_of_a_sheet_atom_A": 0.04, "cell_moment_muB": {"r²SCAN+rVV10": 0.0, "HSE06+rVV10": 0.0, "rev-vdW-DF2": 0.0, "RPBE": 0.0}, "work_function_of_the_upper_face_eV": 4.39}, "deepest_minimum": {"height_A": -3.35, "nearest_neighbours_A": {"C": [3.63, 3.64, 3.64, 3.65, 3.65, 3.66]}, "guest_hirshfeld_moment_muB": 0.0, "guest_bader_charge_e": 0.03, "sheet_bonds_opened": ["C–C from 1.47 to 2.46 Å", "C–C from 1.47 to 2.46 Å"], "sheet_bonds_made": ["C–C from 2.45 to 1.42 Å", "C–C from 2.45 to 1.42 Å"], "largest_move_of_a_sheet_atom_A": 0.98, "cell_moment_muB": {"r²SCAN+rVV10": 0.0, "HSE06+rVV10": 0.0, "rev-vdW-DF2": 0.0, "RPBE": 0.0}, "work_function_of_the_upper_face_eV": 4.27}, "top_of_the_path": {"height_A": -0.11, "nearest_neighbours_A": {"C": [1.97, 2.0, 2.12, 2.27, 2.3]}, "guest_hirshfeld_moment_muB": 0.0, "guest_bader_charge_e": 0.95, "sheet_bonds_opened": ["C–C from 1.47 to 3.31 Å", "C–C from 1.47 to 3.72 Å"], "largest_move_of_a_sheet_atom_A": 2.77, "cell_moment_muB": {"r²SCAN+rVV10": 0.0, "HSE06+rVV10": 0.0, "rev-vdW-DF2": 0.0, "RPBE": 0.0}, "work_function_of_the_upper_face_eV": 4.46, "energy_of_bending_the_sheet_alone_eV": 8.74}, "path": {"about": "From above to below, in r²SCAN+rVV10, without the finer mesh. Energies count from the landing from above, and the images' include the smearing's entropy.", "steps": [{"minimum_eV": 0.0, "height_A": 3.25, "nearest_neighbours_A": {"C": [3.47, 3.52, 3.65]}}, {"hop": "climbed", "top_eV": 7.86, "images_height_A": [3.25, 2.62, 1.83, -0.11, -2.66, -3.37, -3.46, -3.26, -3.25], "images_eV": [0.0, 0.73, 6.47, 7.86, 5.26, -5.24, 0.06, 0.19, 0.0], "images_cell_moment_muB": [0, 0, 0, 0, 0, 0, 0, 0, 0], "its_dips_relaxed": [{"minimum_eV": -5.25, "height_A": -3.35, "nearest_neighbours_A": {"C": [3.63, 3.64, 3.64, 3.65, 3.65, 3.66]}}]}, {"minimum_eV": 0.0, "height_A": -3.25, "nearest_neighbours_A": {"C": [3.47, 3.52, 3.65]}}], "crosses_this_far_from_the_axis_A": 0.3}, "structures": {"about": "Cartesian positions in Å, from r²SCAN+rVV10, of the guest and of 24 of the sheet's atoms about its way.", "cell": [[14.728, 0.0, 0.0], [-7.364, 12.755, 0.0], [0.0, 0.0, 14.0]], "empty": ["C -0.31 -0.54 -0.22", "C 0.31 0.54 0.22", "C -1.68 2.41 0.21", "C -0.36 1.84 0.38", "C -1.77 3.87 0.25", "C 1.77 -3.87 -0.25", "C 0.36 -1.84 -0.38", "C 1.68 -2.41 -0.21", "C 1.77 0.61 0.38", "C 2.93 -0.25 0.21", "C 0.72 2.67 0.61", "C 1.95 1.96 0.61", "C 0.66 4.04 0.56", "C 2.92 -1.69 0.00", "C 4.24 0.40 0.25", "C 3.17 2.60 0.56", "C -4.24 -0.40 -0.25", "C -3.17 -2.60 -0.55", "C -2.93 0.25 -0.21", "C -1.77 -0.61 -0.38", "C -2.92 1.69 0.00", "C -0.66 -4.04 -0.55", "C -1.95 -1.96 -0.61", "C -0.72 -2.67 -0.61"], "landing_from_above": ["Cd -1.65 -2.61 2.75", "C -0.31 -0.54 -0.26", "C 0.31 0.54 0.19", "C -1.68 2.41 0.19", "C -0.36 1.84 0.36", "C -1.77 3.87 0.25", "C 1.77 -3.87 -0.26", "C 0.36 -1.84 -0.41", "C 1.68 -2.41 -0.23", "C 1.77 0.61 0.36", "C 2.93 -0.25 0.19", "C 0.72 2.67 0.60", "C 1.95 1.96 0.60", "C 0.66 4.04 0.56", "C 2.92 -1.69 -0.02", "C 4.24 0.40 0.25", "C 3.17 2.59 0.56", "C -4.24 -0.40 -0.27", "C -3.17 -2.60 -0.57", "C -2.93 0.25 -0.23", "C -1.77 -0.61 -0.42", "C -2.92 1.69 -0.02", "C -0.66 -4.05 -0.56", "C -1.95 -1.96 -0.64", "C -0.72 -2.67 -0.64"], "deepest_minimum": ["Cd -0.63 -1.08 -3.33", "C 0.61 -0.35 0.03", "C -0.61 0.35 0.03", "C -1.84 2.48 0.00", "C -0.61 1.77 0.02", "C -1.84 3.90 -0.01", "C 1.84 -3.90 0.01", "C 0.61 -1.77 0.03", "C 1.84 -2.48 0.02", "C 1.84 0.35 0.03", "C 3.07 -0.35 0.02", "C 0.61 2.48 0.01", "C 1.84 1.77 0.02", "C 0.61 3.90 0.00", "C 3.07 -1.77 0.02", "C 4.30 0.35 0.01", "C 3.07 2.48 0.01", "C -4.30 -0.35 0.00", "C -3.07 -2.48 0.01", "C -3.07 0.35 0.01", "C -1.84 -0.35 0.02", "C -3.07 1.77 0.00", "C -0.61 -3.90 0.01", "C -1.84 -1.77 0.02", "C -0.61 -2.48 0.03"], "top_of_the_path": ["Cd -0.24 0.25 -0.77", "C 0.88 -1.05 -2.02", "C 1.54 0.04 -2.21", "C -1.84 2.51 0.17", "C -0.57 1.93 0.20", "C -1.87 3.93 0.26", "C 1.81 -3.93 -0.17", "C 0.60 -2.10 -1.16", "C 1.83 -2.58 -0.58", "C 2.01 0.59 -0.86", "C 3.06 -0.30 -0.38", "C 0.64 2.60 0.00", "C 1.89 1.91 -0.27", "C 0.61 3.99 0.18", "C 3.02 -1.75 -0.40", "C 4.25 0.39 -0.01", "C 3.08 2.55 0.06", "C -4.37 -0.36 -0.04", "C -3.15 -2.53 -0.18", "C -3.14 0.32 -0.24", "C -2.10 -0.47 -0.71", "C -3.07 1.76 0.02", "C -0.67 -3.93 -0.25", "C -1.99 -1.86 -0.62", "C -0.71 -2.61 -0.74"]}, "run_times": ["relaxation with r²SCAN+rVV10 in our DFT code (2 atoms): 4 s on 8 vCPUs (AMD EPYC).", "starting structures, relaxed by the learned potential PET-MAD-S 1.6 (72 atoms): 119 s on 4 vCPUs (AMD EPYC).", "r²SCAN+rVV10 relaxations in our DFT code, with searches for lower electronic states, 14 runs (72 to 73 atoms): 77 to 555 s each on 16 vCPUs (AMD EPYC, Intel Xeon).", "a search for resting places and paths, by the learned potential PET-MAD-S 1.6 (73 atoms): 1,093 s on 8 vCPUs (AMD EPYC).", "r²SCAN+rVV10 climbing elastic band in our DFT code, with a search for lower electronic states at its top (73 atoms): 1,733 s on 16 vCPUs (Intel Xeon).", "single points in our DFT code, with searches for lower electronic states, by r²SCAN+rVV10, rev-vdW-DF2, RPBE, 5 runs (1 to 73 atoms): 16 to 660 s each on 16 vCPUs (AMD EPYC, Intel Xeon).", "HSE06+rVV10 single point in our DFT code, started from r²SCAN+rVV10's, with searches for lower electronic states, 4 runs (1 to 73 atoms): 13 to 37 s each on one H100.", "single points in our DFT code, with searches for lower electronic states, by r²SCAN+rVV10 (72 atoms): 113 s on 16 vCPUs (AMD EPYC).", "HSE06+rVV10 single point in our DFT code, started from r²SCAN+rVV10's, with searches for lower electronic states (72 atoms): 31 s on one H200.", "r²SCAN+rVV10 relaxation of the solid metal in our DFT code (2 atoms): 7 s on 8 vCPUs (AMD EPYC)."]}